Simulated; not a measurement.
{"formula": "SrPdCu2Ga", "space_group": "Imm2", "property": "optical response and colour of a metal", "method": {"name": "r²SCAN", "program": "dft", "known_error": "In our tests on 21 metals, its reflectance near 633 nm missed the measured one by 4 percentage points in the median, but by 19 to 28 in copper, TiN and AuAl₂, and in an earlier test by 38 in VN."}, "notes": ["The spectrum is that of independent particles, without local fields or spin–orbit coupling. The free electrons' damping isn't calculated, but taken as 0.1 eV. The transitions between bands are smeared by 0.1 eV, and their lifetimes, which would smooth peaks and dips, are left out.", "A reflectance is a flat surface's at normal incidence, and the colour is that of its mirror reflection in daylight. They and ε are means over polarisations. The film is free-standing and has that mean ε, and the sunlight is AM1.5G. The sphere is far smaller than the wavelength, and a value for a range is a mean over photon energy.", "r²SCAN puts the filled d bands of Cu too high, so any transitions from them begin too low, in a true metal by some tenths of an eV.", "The lowest plasmon is taken as the first energy at which ε₁ rises through zero with an ε₂ under 2, or under 5 if that zero is sharp. The strongest peak of energy loss can lie far higher. Over 8 eV ε₁ often grazes zero, so the plasmon can be many eV wide, and another zero could have counted. Its energy hasn't been tested against measurement."], "structure": {"cell": {"a": 4.338, "b": 4.401, "c": 9.798}, "sites": [["Sr", "2a", 0, 0, 0], ["Pd", "2b", 0, 0.5, 0.2532], ["Cu", "2a", 0, 0, 0.381], ["Cu", "2b", 0, 0.5, 0.7502], ["Ga", "2a", 0, 0, 0.6315]], "relaxed_in": "r²SCAN", "starting_structure": "a calculated one from the Alexandria database"}, "values": {"unscreened_plasma_energy_of_free_electrons_eV": 5.05, "least_unscreened_plasma_energy_over_polarisations_eV": 3.88, "polarisation_of_plasmon_and_onset": "along a", "lowest_plasmon_eV": 11.63, "interband_onset_eV": null, "reflectance_percent": {"450 nm": 54, "550 nm": 61, "633 nm": 68, "650 nm": 68}, "permittivity_at_633_nm": {"ε1": -10, "ε2": 11}, "interband_ε2": {"0.5 eV": 61, "0.75 eV": 47, "1 eV": 42, "1.25 eV": 28, "1.5 eV": 15, "2 eV": 11, "3 eV": 6.9, "5 eV": 4.5}, "plasmonic_quality_−ε1/ε2_at_633_nm": 0.88, "colour_CIELAB": {"L*": 83, "a*": 2, "b*": 7, "C*": 7}, "sunlight_absorbed_by_an_opaque_piece_percent": 31, "daylight_through_a_10_nm_film_percent": 37, "width_of_hyperbolic_range_eV": 0.0, "absorption_of_a_small_sphere_in_water_um2_per_um3": {"400 to 700 nm": 28, "700 to 1350 nm": 4.6}, "mean_interband_ε2_from_800_to_2500_nm": 37}, "ground_state": {"method": "r²SCAN", "program": "dft", "energy_above_hull_meV_per_atom": 116, "magnetic_order": "none"}, "notes_on_the_results": {"notes": ["The free electrons' plasma energy is 5.05 eV (5.8 along a, 5.3 along b and 3.9 along c). The plasmon is given for light polarised along a, where the crystal conducts best. That polarisation's ε₁ first rises through zero at 6.80 eV, but with an ε₂ of 2.4 that is too damped to count as a plasmon. With such a loss a zero counts only if its width is under a fifth of its energy, and this one's width is 2.17 eV. The lowest zero that is sharp, or has little loss, is the plasmon at 11.63 eV.", "For light polarised along a, the ε₂ of the transitions between bands is already over 1 at 0.3 eV, the lowest energy that is looked at, so no onset is given. A clear window, in which it stays under 1 just above the plasmon, is looked for only where the plasmon lies under 5 eV.", "At 633 nm, by axis, ε is −11 + 14i along a, −6.9 + 12i along b and −12 + 7.8i along c. Depending on the polarisation, it reflects 67% along a, 60% along b and 76% along c, a contrast of 16 points.", "The absorption of a small sphere of it in water has no strong, clear peak between 0.5 and 5 eV, but rises to 93 μm² per μm³ by 5 eV. The sphere's plasmon needs ε₁ near −3.5 and a small ε₂.", "From 6.54 eV to 7.02 eV, ε₁ is negative for one polarisation and positive for another, and that is the widest of several such stretches. But to count as hyperbolic it has to be larger in size than ε₂ in both, and no such range is 0.05 eV wide. Within that stretch it comes nearest at 6.69 eV, where ε is −0.23 + 2.5i along a, 0.30 + 2.6i along b and −0.28 + 2.4i along c."]}, "run_times": {"this_property": ["r²SCAN single point with independent-particle optics (5 atoms, 600 k-points, 79 bands, k·p interpolation between the k-points): 48 s on 4 vCPUs (AMD EPYC)."]}}